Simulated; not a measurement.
{"formula": "CsCr5S8", "space_group": "C2/m", "property": "band gap and magnetic moments under pressure", "method": {"name": "r²SCAN, from cells of slightly less and more volume with the shape and atoms relaxed, at 0 K", "program": "dft", "known_error": "In our tests of r²SCAN on nine mostly stiff crystals without moments, the gap's dE/d ln V was on average 1.0 eV from the measured one and its dE/dP 7 meV per GPa, though a soft crystal's error per GPa can be many times that, and those tests say nothing of a magnet's slopes."}, "notes": ["The remaining notes are on the crystal's structure and ground state.", "r²SCAN can choose the wrong magnetic order, or give one to a crystal that really has none."], "caution": "Some of these results are doubtful; see the notes after them.", "structure": {"cell": {"a": 18.07, "b": 3.516, "c": 8.819, "beta": 105.23}, "sites": [["Cs", "2a", 0, 0, 0], ["Cr", "2d", 0, 0.5, 0.5], ["Cr", "4i", 0.1617, 0, 0.4847], ["Cr", "4i", 0.2055, 0, 0.833], ["S", "4i", 0.0762, 0, 0.6494], ["S", "4i", 0.2597, 0, 0.3403], ["S", "4i", 0.3269, 0, 0.0164], ["S", "4i", 0.4106, 0, 0.6599]], "relaxed_in": "r²SCAN", "starting_structure": "a measured one from the Crystallography Open Database"}, "values": {"gap_slope_with_pressure_meV_per_GPa": null, "gap_slope_with_log_volume_eV": null, "least_direct_gap_slope_with_log_volume_eV": 2.34, "log_moment_slope_with_log_volume": 0.37, "hydrostatic_bulk_modulus_GPa": 62.4}, "ground_state": {"method": "r²SCAN", "program": "dft", "energy_above_hull_meV_per_atom": 0, "band_gap_eV": 1.27, "magnetic_order": "antiferromagnetic"}, "notes_on_the_results": {"notes": ["With 2% less and more volume (steps of 0.02 in ln V), and the shape and atoms relaxed, in the same magnetic order, the pressure changes by +1.31 and −1.19 GPa, which is a bulk modulus of 62.4 GPa. Each 1% of volume changes a by 0.33%, b by 0.25% and c by 0.49%, and the angles too.", "The r²SCAN gap changes by −50 meV when squeezed and by +42 meV when stretched. Those make no single slope, as the top of the valence bands moves to another k-point when squeezed. The squeezed side alone gives a dE/d ln V of 2.52 eV and the stretched side 2.10, and neither counts as a result.", "The least direct gap changes by −50 meV when squeezed and by +43 meV when stretched, so its dE/d ln V is 2.34 eV and its dE/dP is −37.6 meV per GPa.", "The integral of the spin density's size, which is 1.18 μB per atom, changes by −0.75% when squeezed and by +0.75% when stretched, so d ln m/d ln V is 0.37.", "The remaining notes are on the crystal's structure and ground state.", "Learned potentials relaxed some other structures of this formula and put them higher, and DFT didn't calculate them, so one may still be lower.", "Without a U, the gap in r²SCAN of a compound with moments on an open d shell can be several times too narrow."]}, "run_times": {"this_property": ["r²SCAN relaxation in a fixed cell, 7 runs (28 atoms, 96 k-points, spin-polarised): from 31 s (2 steps) to 55 s (4 steps) on 16 vCPUs (AMD EPYC), summing to 4.9 min.", "r²SCAN single point with band energies, 3 runs (28 atoms, 96 k-points, bands at 45 k-points, spin-polarised): 38 to 49 s each on 16 vCPUs (AMD EPYC), summing to 2.2 min.", "Together these used 1.9 vCPU-hours."]}}